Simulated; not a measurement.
{"material": "amorphous SiO₂/largely crystalline HfO₂ with an oxide layer of 50% Ac and 50% Ce, at 3.6×10¹⁴ cations/cm²", "family": "thinner and thicker dipole layers between amorphous silica and largely crystalline hafnia", "design": {"dopant": "Ce", "codopant": "Ac", "share": 50, "cations": 4}, "added_cations_1e14_per_cm2": {"Ac": 1.81, "Ce": 1.81}, "method": "Learned potentials made this structure. NEP89 quenched the two films, and PET-MAD relaxed them, and then, with every mass set to 25 u, melted the middle of the stack at 5000 K, held it at 3200 K for 4.5 ps, cooled it to 1400 K in 9 ps and then to 100 K, and relaxed it. r²SCAN at 500 eV (PAW, Γ point, dipole correction) then relaxed it for up to 12 steps, towards 0.12 eV/Å. Atoms tagged 0 stayed where the potentials put them, and those tagged 2 moved as one body. The undoped stacks' and crystalline oxides' values were calculated beforehand in the DFT code, with the same PAW files. A threshold shift is the vacuum step of a blank, which is the same stack with a layer of HfO₂, less this stack's. The blank's layer has as many cations as this one. What HSE06 adds to the blank is taken from a blank with eight. No cell was tested for whether bonds still join the silica to the hafnia.", "check_against_measurements": "At this dose the method failed its check. With La, Al and Y, mean shifts from the blank were 0.165 V off, where predicting no shift gives 0.166, though the three came out in the measured order. From the stack with no layer, which wasn't the check's zero, they were 0.05 V off. The measured values were interpolated or scaled from other doses, and the other elements and quantities are unchecked at this one. No measured shift was compared for Ac. No measured shift was compared for Ce.", "limits": "There is no silicon channel, gate metal or fixed charge, and the layer was put at the interface by hand. The potentials have no explicit long-range electrostatics. PET-MAD's energies favour large dipoles more than r²SCAN's do, so it probably exaggerates differences between layers. The slab's free faces can set its gap. The melt's height is fixed by an assumed volume for each oxide, which the added thickness mostly repeats.", "note": "This is one small glass. Its step scatters from glass to glass by 0.6 to 1.2 V, depending on the layer, so only the mean of many is a prediction. A state's shares are as the DFT code divides it among the atoms, and another division would give other shares.", "zero_of_the_shifts": "The blank only adds HfO₂ to HfO₂, which should shift nothing, yet its vacuum step lies 0.21 ± 0.05 V from that of the stack with no layer, for an unknown cause. So the zero of these shifts is unsure by about that much, and those from the blank were mostly more negative than the measured ones.", "threshold_shift_of_all_cells_V": {"mean": -0.385, "standard_error": 0.079, "cells": 124, "mean_from_the_stack_with_no_layer": -0.179}, "r2SCAN": {"vacuum_step_hafnia_less_silica_eV": -1.656, "slab_gap_eV": 1.73, "highest_filled_state_shares": {"O": 0.94, "Si": 0.01, "Hf": 0.03, "Ac": 0.0, "Ce": 0.02}, "lowest_empty_state_shares": {"O": 0.04, "Si": 0.0, "Hf": 0.0, "Ac": 0.0, "Ce": 0.96}, "threshold_shift_V": 0.427, "largest_force_left_eV_per_angstrom": 0.103, "dopants": {"Ac": {"effective_coordination_number": 6.33, "oxygen_bond_angstrom": 2.583, "share_of_its_oxygens_on_Si": 0.33, "share_of_its_oxygens_on_Hf": 0.73}, "Ce": {"effective_coordination_number": 4.97, "oxygen_bond_angstrom": 2.232, "share_of_its_oxygens_on_Si": 0.4, "share_of_its_oxygens_on_Hf": 0.5}}, "Si_O_Si_bridges": 43, "oxygens_on_one_Si": 10, "O_O_bonds": 0}, "structure_from_the_learned_potentials": {"cell_angstrom": [10.5, 10.5, 28.0], "elements": "O Si Si O O O Si O O O O Si O Si Si O Si Si O O O Si Si O O O O O O O O O Si O O O Si Si O O O Si O O O O Si O Si O Si O O O O Si O O Si Si O O Si Si O O Si O Si O O O Hf O O Hf O O Hf O O O Hf Hf Hf O O Hf O O Hf O O Hf O O O Hf O O O O O O Hf Hf O O O O O O O O O O O Hf Hf O O O O O O Hf Hf O O Hf O O Hf Hf Hf O O O O Hf O Hf Hf Hf Ac Ac O O O Ce O O O Ce O", "tags": "11011110011110101111101110110111100101000000001100000110011111001001000012212211222112212211122211111112211121121222122111212212221122222111122111111111111", "positions_angstrom": [[1.466, 2.438, 9.467], [1.657, 7.836, 9.318], [0.545, 3.571, 8.773], [0.398, 6.293, 15.203], [0.193, 4.598, 9.967], [9.203, 5.588, 11.728], [4.801, 2.632, 11.499], [4.433, 6.752, 5.186], [5.133, 9.379, 5.682], [8.576, 9.501, 10.579], [4.838, 5.483, 9.418], [0.232, 5.793, 11.075], [6.709, 9.651, 12.741], [8.955, 9.348, 6.823], [5.214, 10.327, 13.008], [5.259, 4.156, 5.242], [2.337, 9.362, 15.558], [8.336, 9.514, 12.189], [8.697, 8.211, 12.997], [5.189, 2.155, 9.957], [3.198, 2.991, 11.481], [8.358, 6.497, 8.076], [3.648, 9.754, 10.857], [5.553, 3.775, 12.306], [0.925, 1.758, 12.048], [4.256, 7.725, 7.624], [8.626, 6.642, 9.634], [3.06, 7.891, 15.334], [6.817, 6.023, 8.0], [5.105, 1.27, 12.343], [1.108, 5.513, 12.418], [6.818, 6.61, 11.683], [5.734, 0.738, 9.335], [9.848, 2.943, 7.799], [9.446, 10.3, 8.037], [9.058, 0.394, 12.767], [4.066, 5.213, 5.62], [2.05, 1.984, 10.913], [5.896, 3.523, 7.653], [5.955, 1.586, 5.727], [10.474, 4.151, 5.51], [6.244, 3.152, 6.107], [1.408, 8.662, 7.86], [2.59, 8.597, 5.619], [10.284, 9.016, 5.897], [8.441, 7.936, 7.397], [7.839, 5.79, 10.793], [9.568, 1.378, 10.376], [6.064, 0.06, 6.341], [7.864, 3.404, 5.92], [1.165, 8.214, 6.327], [2.559, 4.74, 5.173], [1.379, 4.453, 7.676], [7.33, 0.863, 9.319], [2.784, 0.581, 10.684], [1.242, 4.994, 6.124], [0.971, 6.608, 6.156], [2.418, 6.45, 9.031], [9.799, 1.687, 11.984], [8.792, 0.241, 9.508], [5.105, 10.001, 10.187], [7.181, 4.492, 9.983], [9.262, 3.897, 6.584], [3.867, 6.323, 8.413], [2.73, 8.636, 10.208], [5.434, 0.229, 7.84], [4.122, 8.143, 6.026], [0.519, 7.263, 10.348], [6.134, 4.733, 8.714], [9.126, 5.378, 7.226], [7.634, 10.082, 6.184], [3.843, 5.244, 7.219], [3.743, 1.38, 15.608], [5.571, 7.684, 21.011], [5.569, 10.407, 20.817], [0.382, 2.324, 16.991], [9.07, 7.683, 21.009], [7.322, 5.198, 22.772], [0.374, 7.341, 17.072], [3.397, 9.82, 16.837], [9.073, 10.407, 20.818], [0.32, 2.757, 22.822], [9.07, 3.905, 22.399], [9.058, 5.122, 18.702], [6.933, 7.193, 13.63], [3.819, 5.198, 22.772], [9.068, 2.433, 21.009], [3.692, 7.575, 17.355], [3.819, 8.006, 22.824], [7.32, 2.756, 22.827], [8.904, 0.053, 18.618], [9.437, 8.655, 18.04], [9.259, 1.194, 16.953], [9.072, 9.154, 22.401], [0.321, 8.006, 22.824], [0.321, 10.448, 22.774], [9.008, 6.268, 17.096], [2.253, 4.859, 18.765], [4.039, 3.834, 18.704], [7.23, 8.185, 15.44], [7.306, 2.767, 14.855], [7.43, 6.383, 19.124], [2.094, 6.038, 17.159], [0.319, 5.198, 22.772], [2.071, 3.904, 22.399], [7.515, 7.92, 17.363], [5.406, 1.678, 16.769], [7.771, 5.542, 14.284], [7.32, 10.447, 22.774], [7.324, 9.894, 17.524], [3.878, 1.081, 19.195], [9.072, 5.158, 20.815], [0.354, 3.362, 15.365], [2.071, 10.406, 20.817], [5.571, 5.158, 20.816], [5.571, 2.433, 21.012], [5.587, 7.707, 17.984], [5.571, 3.904, 22.399], [7.32, 6.569, 21.298], [3.681, 6.37, 19.187], [0.407, 0.837, 18.987], [0.244, 6.248, 19.106], [2.071, 2.432, 21.009], [7.336, 1.343, 19.218], [3.82, 2.757, 22.825], [3.82, 1.318, 21.3], [5.521, 5.48, 18.53], [7.321, 8.006, 22.826], [2.069, 5.158, 20.816], [2.071, 9.154, 22.4], [2.204, 1.554, 17.066], [0.322, 3.812, 18.328], [0.319, 6.568, 21.298], [5.571, 9.154, 22.401], [0.319, 1.318, 21.299], [2.07, 7.684, 21.008], [3.82, 10.448, 22.775], [2.041, 8.453, 18.337], [4.056, 9.352, 12.4], [2.28, 10.481, 18.595], [0.823, 9.067, 16.035], [7.319, 1.318, 21.3], [3.82, 6.569, 21.298], [5.585, 2.256, 18.608], [7.537, 0.459, 15.336], [2.722, 5.625, 14.414], [3.758, 3.191, 14.837], [6.844, 3.931, 18.347], [2.475, 0.124, 14.591], [5.917, 4.122, 14.457], [4.702, 5.714, 16.729], [5.171, 0.115, 14.596], [5.166, 6.192, 13.974], [9.78, 4.727, 14.021], [9.279, 3.004, 12.712]]}, "structure_after_r2SCAN": {"cell_angstrom": [10.5, 10.5, 28.0], "elements": "O Si Si O O O Si O O O O Si O Si Si O Si Si O O O Si Si O O O O O O O O O Si O O O Si Si O O O Si O O O O Si O Si O Si O O O O Si O O Si Si O O Si Si O O Si O Si O O O Hf O O Hf O O Hf O O O Hf Hf Hf O O Hf O O Hf O O Hf O O O Hf O O O O O O Hf Hf O O O O O O O O O O O Hf Hf O O O O O O Hf Hf O O Hf O O Hf Hf Hf O O O O Hf O Hf Hf Hf Ac Ac O O O Ce O O O Ce O", "tags": "11011110011110101111101110110111100101000000001100000110011111001001000012212211222112212211122211111112211121121222122111212212221122222111122111111111111", "positions_angstrom": [[1.494, 2.474, 9.476], [1.658, 7.824, 9.303], [0.545, 3.571, 8.773], [0.427, 6.175, 15.055], [0.116, 4.606, 9.922], [9.154, 5.585, 11.712], [4.842, 2.637, 11.492], [4.433, 6.752, 5.186], [5.133, 9.379, 5.682], [8.589, 9.485, 10.516], [4.837, 5.482, 9.417], [0.173, 5.786, 11.034], [6.764, 9.663, 12.631], [8.955, 9.348, 6.823], [5.258, 10.286, 12.894], [5.259, 4.156, 5.242], [2.409, 9.224, 15.358], [8.386, 9.475, 12.123], [8.729, 8.166, 12.918], [5.209, 2.171, 9.943], [3.234, 2.977, 11.475], [8.358, 6.497, 8.076], [3.668, 9.744, 10.789], [5.62, 3.754, 12.302], [0.972, 1.733, 12.04], [4.256, 7.725, 7.624], [8.651, 6.636, 9.624], [3.112, 7.749, 15.131], [6.817, 6.023, 8.0], [5.117, 1.262, 12.323], [1.051, 5.421, 12.346], [6.767, 6.669, 11.547], [5.759, 0.762, 9.319], [9.848, 2.943, 7.799], [9.446, 10.3, 8.037], [9.132, 0.344, 12.708], [4.066, 5.213, 5.62], [2.091, 1.975, 10.896], [5.896, 3.523, 7.653], [5.955, 1.586, 5.727], [10.474, 4.151, 5.51], [6.244, 3.152, 6.107], [1.408, 8.662, 7.86], [2.59, 8.597, 5.619], [10.284, 9.016, 5.897], [8.441, 7.936, 7.397], [7.817, 5.794, 10.754], [9.64, 1.34, 10.325], [6.064, 0.06, 6.341], [7.864, 3.404, 5.92], [1.165, 8.214, 6.327], [2.559, 4.74, 5.173], [1.379, 4.453, 7.676], [7.352, 0.901, 9.311], [2.794, 0.564, 10.617], [1.242, 4.994, 6.124], [0.971, 6.608, 6.156], [2.409, 6.433, 9.013], [9.853, 1.64, 11.926], [8.802, 0.242, 9.482], [5.139, 10.015, 10.161], [7.19, 4.479, 9.963], [9.262, 3.897, 6.584], [3.867, 6.323, 8.413], [2.762, 8.611, 10.161], [5.434, 0.229, 7.84], [4.122, 8.143, 6.026], [0.523, 7.262, 10.346], [6.134, 4.733, 8.714], [9.126, 5.378, 7.226], [7.634, 10.082, 6.184], [3.843, 5.244, 7.219], [3.796, 1.255, 15.44], [5.666, 7.483, 20.79], [5.664, 10.206, 20.596], [0.465, 2.172, 16.8], [9.165, 7.482, 20.788], [7.417, 4.996, 22.551], [0.46, 7.208, 16.891], [3.476, 9.668, 16.636], [9.168, 10.206, 20.597], [0.414, 2.555, 22.601], [9.165, 3.703, 22.178], [9.157, 4.963, 18.479], [6.916, 7.15, 13.513], [3.914, 4.997, 22.551], [9.163, 2.232, 20.788], [3.774, 7.409, 17.131], [3.914, 7.805, 22.603], [7.415, 2.555, 22.607], [9.01, -0.109, 18.42], [9.533, 8.499, 17.851], [9.363, 1.03, 16.763], [9.166, 8.952, 22.18], [0.416, 7.804, 22.603], [0.416, 10.247, 22.554], [9.072, 6.116, 16.894], [2.348, 4.688, 18.539], [4.119, 3.662, 18.502], [7.242, 8.125, 15.3], [7.498, 2.83, 14.837], [7.524, 6.216, 18.926], [2.198, 5.868, 16.933], [0.414, 4.997, 22.551], [2.166, 3.702, 22.178], [7.59, 7.782, 17.187], [5.489, 1.557, 16.575], [7.782, 5.524, 14.166], [7.415, 10.245, 22.554], [7.402, 9.733, 17.398], [3.972, 0.898, 18.982], [9.167, 4.956, 20.594], [0.454, 3.254, 15.211], [2.166, 10.205, 20.596], [5.666, 4.957, 20.595], [5.666, 2.232, 20.791], [5.662, 7.513, 17.78], [5.666, 3.703, 22.178], [7.415, 6.368, 21.078], [3.761, 6.192, 18.964], [0.506, 0.68, 18.806], [0.337, 6.086, 18.89], [2.166, 2.231, 20.789], [7.434, 1.192, 19.01], [3.915, 2.556, 22.604], [3.915, 1.116, 21.079], [5.615, 5.322, 18.328], [7.416, 7.804, 22.605], [2.164, 4.956, 20.595], [2.166, 8.952, 22.179], [2.282, 1.416, 16.902], [0.402, 3.65, 18.138], [0.414, 6.367, 21.077], [5.666, 8.953, 22.18], [0.414, 1.116, 21.078], [2.165, 7.483, 20.787], [3.915, 10.246, 22.555], [2.149, 8.277, 18.142], [4.093, 9.319, 12.312], [2.366, 10.314, 18.388], [0.908, 8.951, 15.894], [7.414, 1.117, 21.08], [3.915, 6.368, 21.077], [5.679, 2.099, 18.416], [7.544, 0.398, 15.208], [2.739, 5.44, 14.221], [3.833, 3.065, 14.71], [6.921, 3.771, 18.116], [2.514, 0.013, 14.419], [5.977, 4.1, 14.495], [4.821, 5.506, 16.514], [5.204, -0.012, 14.487], [5.21, 6.124, 13.873], [9.75, 4.634, 13.938], [9.272, 2.974, 12.563]]}, "run_times": ["melt and quench of 2 cells with the learned potential PET-MAD, 64 runs (155 atoms): 1,849 to 4,348 s each on 4 vCPUs (AMD EPYC, Intel Xeon).", "r²SCAN relaxation, 128 runs (155 atoms): 403 to 8,822 s each on 16 vCPUs (AMD EPYC, Intel Xeon).", "HSE06 single point, 4 runs (155 atoms): 722 to 1,228 s each on 16 vCPUs (AMD EPYC, Intel Xeon)."]}